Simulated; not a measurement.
{"formula": "MoCr2C", "space_group": "Cmcm", "property": "relaxed structure and formation energy", "method": {"name": "r²SCAN", "program": "dft", "known_error": "On alloys and other crystals with few anions or none in our tests, it missed measured formation enthalpies by 0.05 eV per atom and volumes by 1.5% on average. Its competing phases and elements may have used any of our builds. Put on one zero, their energies agreed within 0.13 meV per atom in nine of ten, but about one magnetic run in fifty ended in another state."}, "notes": ["A learned potential took the relaxation's first steps, and DFT finished it. No distortion of lower symmetry was looked for, except any that an order of spins or orbitals brings, so the crystal may be unstable against one.", "The hull is built from a list of measured and predicted phases of these elements, in the same method. Most of those were relaxed by a learned potential and then loosely by DFT, which in a few left the potential's cell as it was.", "In our tests the cohesive energies of 22 transition metals missed by 0.4 eV per atom on average, and a compound carries its elements' errors in proportion.", "The states at the Fermi level are averaged over about 0.1 eV.", "The formation energy is relative to bcc Mo, antiferromagnetic bcc Cr and graphite.", "Our list of phases has no other structure of this formula, so none was compared.", "r²SCAN puts the magnetic metals Cr, Fe and Co too low in energy beside many of their compounds, so one that has been made can seem unstable, most of all where that element is among its competing phases. In our tests, the formation energies of CoSb, Co₂P, Zr₂Co, HfCo₂, FeGe, FeSi and Cr₃Si lay about 0.1 to 0.2 eV per atom above measured ones, but those of Pt's alloys with Cr or Fe (CrPt₃, FePt, FePt₃ and Fe₃Pt) lay about as far below."], "structure": {"cell": {"a": 2.923, "b": 8.537, "c": 6.708}, "sites": [["Mo", "4c", 0, 0.0602, 0.25], ["Cr", "8f", 0, 0.3503, 0.0589], ["C", "4c", 0, 0.7661, 0.25]], "relaxed_in": "r²SCAN", "before_relaxation": {"source": "a calculated one from the Alexandria database", "space_group": "Cmcm", "cell": {"a": 2.928, "b": 8.615, "c": 6.782}, "sites": [["Mo", "4c", 0, 0.0641, 0.25], ["Cr", "8f", 0, 0.3515, 0.0603], ["C", "4c", 0, 0.7671, 0.25]]}}, "values": {"formation_energy_eV_per_atom": 0.083, "energy_above_hull_meV_per_atom": 162, "cohesive_energy_eV_per_atom": 4.97, "band_gap_eV": 0.0, "states_at_fermi_level_per_eV_per_atom": 0.67, "unenhanced_sommerfeld_coefficient_mJ_per_K2_per_mol_of_atoms": 1.59, "density_g_per_cm3": 8.41, "volume_Å3_per_atom": 10.46, "magnetic_order": "none", "dimensions_of_bonding": 3, "is_polar": false, "nearest_neighbours_Å": {"Cr–C": 2.07, "Mo–C": 2.29}, "neighbours": {"Mo": "3 C (2 at 2.29 and 1 at 2.51 Å), 10 Cr (4 at 2.64, 4 at 2.65 and 2 at 2.79 Å) and 2 Mo at 2.92 Å", "Cr": "3 C (2 at 2.07 and 1 at 2.30 Å), 6 Cr at 2.39 to 2.92 Å and 5 Mo (2 at 2.64, 2 at 2.65 and 1 at 2.79 Å)", "C": "6 Cr (4 at 2.07 and 2 at 2.30 Å) and 3 Mo (2 at 2.29 and 1 at 2.51 Å)"}, "lowest_mixture_of_other_formulas": [{"formula": "MoC", "space_group": "P-6m2", "share_of_atoms": 0.5, "formation_energy_eV_per_atom": -0.159, "structure_is_from": "the Materials Project"}, {"formula": "Cr", "share_of_atoms": 0.5}], "energy_above_that_mixture_meV_per_atom": 162}, "notes_on_the_results": {"notes": ["Through its 3 C, Mo shares edges with 2 Cr, and corners with 6 Mo (Mo–C–Mo 79 to 140°) and 14 Cr. Through its 3 C, Cr shares edges with 1 Mo and 3 Cr, and corners with 7 Mo and 9 Cr (Cr–C–Cr 90 to 139°).", "No lower state came from starting with parallel or opposed spins."]}, "run_times": {"relaxation_and_ground_state": ["The learned potential PET-OMat, first guess at the structure, which DFT may not use (8 atoms): 12 s on 4 vCPUs (AMD EPYC).", "r²SCAN single point, 13 runs (8 atoms): from 10 s (576 k-points, light settings) to 33 s (600 k-points, spin-polarised, light settings) on 4 vCPUs (AMD EPYC), summing to 4.3 min.", "r²SCAN single point, 7 runs (spin-polarised, light settings): from 11 s (8 atoms, 600 k-points) to 30 s (16 atoms, 288 k-points) on 16 vCPUs (AMD EPYC), summing to 2.1 min.", "r²SCAN relaxation, 6 runs (8 atoms): from 9 s (432 k-points, 6 steps) to 43 s (432 k-points, spin-polarised, 11 steps) on 16 vCPUs (AMD EPYC), summing to 2.6 min.", "r²SCAN single point (8 atoms, 432 k-points, spin-polarised, light settings): 55 s on 16 vCPUs (AMD EPYC).", "r²SCAN single point with band energies (8 atoms, 600 k-points, bands at 426 k-points): 7 s on 16 vCPUs (AMD EPYC).", "Together these used 1.8 vCPU-hours."]}}